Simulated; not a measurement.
{"formula": "BiSc6S4", "space_group": "Cmcm", "property": "surface energy and work function", "of": {"face": "(1 0 0)", "termination": "BiSc6S4, with BiSc6S4 at 1.90 Å beneath it as cut"}, "method": {"name": "r²SCAN on a slab", "program": "dft", "known_error": "In our r²SCAN tests, work functions were 0.2 eV too low on average and up to 0.7 (37 faces of 16 crystals), and five elements' mean surface energies within 21% of measurement; compounds' are untested."}, "notes": ["The surface stress is rough: in our test on one face of a metal, it went from 0.8 to 1.9 N/m with the mesh and the thickness.", "The slab is bare and stoichiometric. A learned potential (PET-OMat) chose its cut and starting positions, from which r²SCAN relaxed it. A reconstruction may have been missed, and no other thickness was tried.", "The values leave out spin–orbit coupling."], "values": {"surface_energy_J_per_m2": 1.14, "work_function_eV": 3.08, "tensile_surface_stress_averaged_over_directions_N_per_m": 0.2, "outer_atoms_move_out_from_slab_middle_A": {"Sc": {"least": -0.43, "greatest": -0.16}, "S": -0.01, "Bi": 0.32}}, "structure": {"cell": {"a": 3.808, "b": 12.109, "c": 18.783}, "sites": [["Bi", "4c", 0, 0.1655, 0.25], ["Sc", "4a", 0, 0, 0], ["Sc", "4c", 0, 0.8523, 0.25], ["Sc", "8f", 0, 0.274, 0.0825], ["Sc", "8f", 0, 0.4644, 0.6578], ["S", "8f", 0, 0.0942, 0.6218], ["S", "8f", 0, 0.3625, 0.5414]], "relaxed_in": "r²SCAN", "starting_structure": "a calculated one from the Alexandria database", "slab": {"atoms": 132, "thickness_A": 11.4, "surface_cell": {"a": 12.11, "b": 18.78, "gamma": 90.0}}}, "ground_state": {"method": "r²SCAN", "program": "dft", "energy_above_hull_meV_per_atom": 17, "magnetic_order": "none"}, "notes_on_the_results": {"notes": ["The cut breaks 14.1 Sc–S (2.56 to 2.65 Å), 12.3 Sc–Sc (3.40 to 3.68 Å) and 5.3 Bi–Sc (2.96 to 3.02 Å) bonds per nm², for the two new faces together."]}, "run_times": {"this_property": ["The learned potential PET-OMat, first guess at the structure, which DFT may not use (22 atoms): 12 s on 4 vCPUs (AMD EPYC).", "The learned potential PET-OMat, screening and relaxations of candidate slabs, 4 runs: from 17 s (at most 112 atoms) to 5.4 min (at most 112 atoms, 13 faces) on 16 vCPUs (AMD EPYC), summing to 8.4 min.", "r²SCAN relaxation in a fixed cell, 4 runs (cell with vacuum): from 70 s (44 atoms, 30 k-points, 5 steps) to 2.8 min (132 atoms, 6 k-points, 6 steps) on 16 vCPUs (AMD EPYC), summing to 7.1 min.", "r²SCAN single point, 8 runs: from 34 s (22 atoms, 504 k-points) to 1.8 min (44 atoms, 72 k-points, cell with vacuum) on 16 vCPUs (AMD EPYC), summing to 11 min.", "Together these used 7.1 vCPU-hours.", "These runs were for 4 cuts of its faces together."]}}